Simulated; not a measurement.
{"formula": "Sc3MoO6", "space_group": "R-3", "property": "magnetic ground state among collinear orders", "method": {"name": "r²SCAN+U (U = 2.7 eV on Mo)", "program": "our DFT code", "known_error": "On oxides and halides with a U in our tests, it told rightly whether a magnet has a net moment or is an antiferromagnet in 158 of 184, missed measured ordered moments by 0.3 μB on average, and gave an order to 10 of 11 that really have none."}, "notes": ["The moments are spins alone, and a site's is that within a sphere whose radius is about 0.4 of its atom's shortest bond. That holds only a third to three quarters of a 4d or 5d ion's spin.", "A label such as Mo1 counts that element's sites, in the structure's order.", "The gap in r²SCAN+U may be too narrow, but a U on Mo or W can also open a gap in a crystal that is really a metal.", "In r²SCAN+U, our DFT code puts Mo₂O₃, of which our lists have no measured sample, 0.2 eV per Mo below a mixture of Mo and MoO₂, while VASP, whose U acts on differently defined d orbitals, puts it 0.1 above. So the energy of a reaction in which trivalent Mo changes its valence is unsure by a few tenths of an eV per Mo, which can bear on the energy above the hull."], "caution": "Some of these results are doubtful; see the notes after them.", "values": {"magnetic_order": "antiferromagnetic", "kind_of_order_is_decided_in_this_method": true, "net_moment_μB_per_formula_unit": 0.0, "site_moments_μB": {"Mo1": [1.67, -1.67], "Mo2": [1.74, -1.74]}, "list_of_orders": [{"order": "the ground state's order (spins opposed in half of the Mo1–Mo2 pairs at 5.25 Å, half at 5.44 Å, all of the Mo1–Mo1 pairs at 6.23 Å and all of the Mo2–Mo2 pairs at 6.23 Å)", "energy_meV_per_magnetic_atom": -2.0}, {"order": "spins opposed in all of the Mo1–Mo2 pairs at 5.25 Å, 1/3 at 5.44 Å, 2/3 of the Mo1–Mo1 pairs at 6.23 Å and 2/3 of the Mo2–Mo2 pairs at 6.23 Å", "energy_meV_per_magnetic_atom": -1.5}, {"order": "spins opposed in half of the Mo1–Mo2 pairs at 5.25 Å, half at 5.44 Å, all of the Mo1–Mo1 pairs at 6.23 Å and none of the Mo2–Mo2 pairs at 6.23 Å", "energy_meV_per_magnetic_atom": -0.8}, {"order": "parallel spins", "energy_meV_per_magnetic_atom": 0}]}, "structure": {"cell": {"a": 8.915, "c": 10.51}, "sites": [["Sc", "18f", 0.0403, 0.2658, 0.2083], ["Mo", "3a", 0, 0, 0], ["Mo", "3b", 0, 0, 0.5], ["O", "18f", 0.0213, 0.218, 0.4005], ["O", "18f", 0.0272, 0.1875, 0.8674]], "relaxed_in": "r²SCAN+U (U = 2.7 eV on Mo)", "starting_structure": "a calculated one from the Alexandria database"}, "ground_state": {"method": "r²SCAN+U", "program": "our DFT code", "energy_above_hull_meV_per_atom": 18}, "notes_on_the_results": {"notes": ["By their coarse meshes of k-points, the list's energies can be several meV off.", "Spins are opposed in half of the Mo1–Mo2 pairs at 5.25 Å and in half at 5.44 Å. The spins form (001) layers 1.8 Å apart, two up and two down.", "This is the lowest state found from eight collinear starts. The list's distances and energies, per Mo, are from rougher runs with fewer k-points, on the structure relaxed from parallel spins. With the full k-points, and relaxed only where that promised a gain, this state lies 2.1 meV per Mo below parallel spins. Relaxing this order promised next to no gain, so its structure is the one to which the parallel start relaxed. The list leaves out further states, from −0.7 up."]}}